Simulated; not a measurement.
{"formula": "NaCl", "space_group": "Fm-3m", "property": "sound speeds, the Debye temperature, and rough estimates of the thermal conductivity", "method": {"name": "Christoffel's equation for sound, starting from the crystal as relaxed in optB88-vdW", "program": "VASP 6.6.1", "run_in": "optB88-vdW", "by_quantity": ["Debye temperature, longitudinal speed of sound, transverse speed of sound: optB88-vdW, from the elastic constants"], "in_general": "The elastic constants, from strained cells in the ground state's own method, give the speeds and the Debye temperature. Cahill's model gives the conductivity of a glass, and Slack's formula a rough one for the crystal, with no scattering calculated and the anharmonicity guessed from Poisson's ratio. In our test on 51 measured crystals, with r²SCAN's elastic constants, Slack's was typically off by a factor of 2.6, either way. The ground state's own program gives the stresses. Our own scripts fit the elastic constants to them, and apply the published formulas."}, "structure": {"cell": {"a": 5.609}, "sites": [["Na", "4a", 0, 0, 0], ["Cl", "4b", 0.5, 0.5, 0.5]], "relaxed_in": "optB88-vdW", "starting_structure": "a measured one from the Crystallography Open Database"}, "values": {"longitudinal_sound_speed_of_a_polycrystal_in_km/s": 4.76, "shear_sound_speed_of_a_polycrystal_in_km/s": 2.77, "Debye_mean_of_the_sound_speeds_in_km/s": 3.04, "highest_sound_speed_in_any_direction_in_km/s": 5.23, "lowest_sound_speed_in_any_direction_in_km/s": 2.43, "acoustic_impedance_of_a_polycrystal_in_MRayl": 10.5, "Debye_temperature_from_the_elastic_constants_in_K": 323, "least_lattice_thermal_conductivity_at_300_K_by_Cahill's_model_in_W/(m_K)": 0.68, "lattice_thermal_conductivity_at_300_K_by_Slack's_formula_in_W/(m_K)": 8.5}, "notes_on_the_results": {"notes": ["Sound, from the elastic constants by VASP's optB88-vdW: in a polycrystal 4.76 km/s lengthwise and 2.77 in shear, from a bulk modulus of 27.4 GPa, a shear modulus of 16.8 GPa and a density of 2.20 g/cm³. Its acoustic impedance is 10.5 MRayl.", "The three waves' speeds in km/s are 5.23, 2.43 and 2.43 along a. Over all directions they range from 2.43 to 5.23.", "Debye temperature: 323 K, from a mean speed of 3.04 km/s, which is over the single crystal's directions and weights the slowest waves most.", "Cahill's model gives 0.68 W/(m K) at 300 K for the conductivity that its lattice would have as a glass, which is roughly the least that it could have.", "Slack's formula gives 8.5 W/(m K) at 300 K, for 2 atoms in the primitive cell and a Grüneisen parameter of 1.48, which is only guessed from Poisson's ratio, 0.25. No scattering of phonons was calculated."]}, "run_times": {"this_calculation": ["The learned potential PET-OMat, finite-difference Hessian to precondition DFT's relaxation, 2 runs (2 atoms): 1 s each on 4 vCPUs (AMD EPYC).", "VASP, optB88-vdW relaxation in a fixed cell for the elastic constants, 2 runs (2 atoms, 432 k-points, 1 step): 11 to 19 s each on 16 vCPUs (AMD EPYC).", "Together these used 8.1 vCPU-minutes."]}}